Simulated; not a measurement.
{"formula": "Ca3TeO6", "space_group": "R-3", "property": "large polarons", "method": {"name": "r²SCAN, by Fröhlich's model and Feynman's solution of it, from the band masses, the Born charges and the vibrations at Γ", "program": "dft", "known_error": "In our tests on six simple semiconductors and halides, the electrons' coupling lay within 20% of the value that follows from measurements in five (listed by Devreese, arXiv:cond-mat/0004497) and was half of it in CuCl (whose measured phonon we took from memory), and holes, edges of d or f bands and compounds of Pb, Bi or Po weren't tested."}, "notes": ["Spin–orbit coupling is left out. Where an edge is made of the levels of Te, other than s levels, it can change that carrier's mass severalfold, and the other values change with the mass.", "Masses are in electron masses, at the polar phonons' energy from each band edge, and α is the Fröhlich coupling. The model leaves out short-range forces, which can trap a carrier whatever its α.", "Here k is in the reciprocal vectors of the cell that is given.", "The remaining notes are on the crystal's structure and ground state.", "The gap in r²SCAN is typically 20 to 30% too narrow, by our tests."], "values": {"electron_frohlich_coupling": 2.14, "electron_polaron_binding_meV": 155, "electron_polaron_mass_m_e": 0.95, "hole_frohlich_coupling": 5.62, "hole_polaron_binding_meV": null, "hole_polaron_mass_m_e": null, "mean_longitudinal_polar_phonon_meV": 70}, "structure": {"cell": {"a": 9.392, "c": 11.05}, "sites": [["Ca", "18f", 0.0389, 0.2684, 0.2085], ["Te", "3a", 0, 0, 0], ["Te", "3b", 0, 0, 0.5], ["O", "18f", 0.0262, 0.1767, 0.8955], ["O", "18f", 0.0287, 0.1863, 0.4047]], "relaxed_in": "r²SCAN", "starting_structure": "a calculated one from the Open Quantum Materials Database"}, "ground_state": {"method": "r²SCAN", "program": "dft", "energy_above_hull_meV_per_atom": 0, "magnetic_order": "none"}, "notes_on_the_results": {"notes": ["ε∞ is 3.21 and ε₀ is 8.58, and 1/ε∞ − 1/ε₀, as a mean over directions, is 0.195. The longitudinal polar modes that screen most lie between 37 and 90 meV.", "Electrons, at Γ: the conductivity mass is 0.62, and α uses ⟨√m⟩² = 0.61. Summed over the polar modes, α is 2.14, and with a mean phonon of 70 meV the length √(ħ/2mω) is 9.5 Å. The polaron is bound by 155 meV, and its mass is 0.95.", "Holes, at the zone-boundary point k = (0.5, 0.5, 0): the conductivity mass is 4.3, and α uses ⟨√m⟩² = 4.2. Summed over the polar modes, α is 5.62, and with a mean phonon of 70 meV the length √(ħ/2mω) is 3.6 Å. The polaron is bound by 436 meV, and its mass is 40. With the band's anisotropy, the coupling adds to the polaron's mass, to first order, as α = 7.53 would in a round band. By direction and band, the masses run from about 1.3 to 19 or more, so one mass stands for them only roughly. The polaron's binding and mass count as no value, since so strongly coupled a carrier may well trap itself and hop, which a large polaron's model doesn't describe. Many carriers would lie further from the edge than the band was followed, so the conductivity mass and the polaron's mass are rough.", "Each band within 0.12 eV of an edge is calculated out to 0.4 Å⁻¹ from it, and interpolated smoothly between the calculated directions. The conductivity mass is from the carriers' mean squared speed in those bands, by Boltzmann's weights. Their kT is set to two fifths of the phonons' energy, so that a parabolic band's current would be carried at that energy.", "For the coupling and the range of masses, a band is taken as a parabola in each direction, which understates α and the polaron's mass where it flattens further out. Where it doesn't reach the phonons' energy, the parabola is fitted where it comes nearest to that, and is rough. In the coupling, a split-off band counts by its Boltzmann factor at 300 K, or is left out if it's over 0.04 eV away and flat in some direction. A polaron's mass is the conductivity mass times the factor that Feynman's whole solution gives for the ellipsoid that best fits its band."]}, "run_times": {"this_property": ["r²SCAN DFPT Γ-point phonons, permittivity and Born charges with their ground state (20 atoms, 32 k-points, further k-points of its own for the field's response): 40 s on 16 vCPUs (Intel Xeon).", "r²SCAN single point with band energies, 2 runs (20 atoms, 32 k-points): 8 s (bands at 77 k-points) and 22 s (bands at 189 k-points) on 16 vCPUs (Intel Xeon).", "r²SCAN single point with band energies, 3 runs (20 atoms, 32 k-points): from 9 s to 13 s (both of those: bands at 19 k-points) on 4 vCPUs (Intel Xeon), summing to 33 s.", "Together these used 21 vCPU-minutes."]}}